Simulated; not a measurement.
{"formula": "La2MnGaO6", "space_group": "P2_1/c", "property": "band gap and magnetic moments under pressure", "method": {"name": "r²SCAN+U (U = 1.7 eV on Mn), from cells of slightly less and more volume with the shape and atoms relaxed, at 0 K", "program": "dft", "known_error": "In our tests of r²SCAN on nine mostly stiff crystals without moments, the gap's dE/d ln V was on average 1.0 eV from the measured one and its dE/dP 7 meV per GPa, though a soft crystal's error per GPa can be many times that, and those tests say nothing of a magnet's slopes."}, "notes": ["The remaining notes are on the crystal's structure and ground state.", "In our tests on oxides, the gap in r²SCAN with a U missed measured ones by 0.5 eV on average, and was about as often too wide as too narrow.", "r²SCAN+U can choose the wrong magnetic order, or give one to a crystal that really has none."], "caution": "Some of these results are doubtful; see the notes after them.", "values": {"gap_slope_with_pressure_meV_per_GPa": null, "gap_slope_with_log_volume_eV": null, "least_direct_gap_slope_with_log_volume_eV": null, "log_moment_slope_with_log_volume": 0.21, "hydrostatic_bulk_modulus_GPa": 160}, "structure": {"cell": {"a": 5.471, "b": 5.462, "c": 9.683, "beta": 123.35}, "sites": [["La", "4e", 0.2407, 0.0257, 0.7483], ["Mn", "2a", 0, 0, 0], ["Ga", "2d", 0.5, 0, 0.5], ["O", "4e", 0.1763, 0.2247, 0.4603], ["O", "4e", 0.2319, 0.717, 0.4582], ["O", "4e", 0.3406, 0.0111, 0.2659]], "relaxed_in": "r²SCAN+U (U = 1.7 eV on Mn)", "starting_structure": "a calculated one from the Materials Project"}, "ground_state": {"method": "r²SCAN+U", "program": "dft", "energy_above_hull_meV_per_atom": 15, "band_gap_eV": 1.05, "magnetic_order": "ferromagnetic"}, "notes_on_the_results": {"notes": ["With 2% less and more volume (steps of 0.02 in ln V), and the shape and atoms relaxed, in the same magnetic order, the pressure changes by +3.39 and −3.01 GPa, which is a bulk modulus of 160 GPa. Each 1% of volume changes a by 0.24%, b by 0.37% and c by 0.30%, and the angles too.", "The r²SCAN+U gap changes by −75 meV when squeezed and by +84 meV when stretched. Those make no single slope. The squeezed side alone gives a dE/d ln V of 3.75 eV and the stretched side 4.21, and neither counts as a result.", "The least direct gap changes by −62 meV when squeezed and by +71 meV when stretched. Those make no single slope. The squeezed side alone gives a dE/d ln V of 3.12 eV and the stretched side 3.54, and neither counts as a result.", "The integral of the spin density's size, which is 0.43 μB per atom, changes by −0.41% when squeezed and by +0.44% when stretched, so d ln m/d ln V is 0.21. The net moment doesn't change.", "The remaining notes are on the crystal's structure and ground state.", "The gap depends on the magnetic order: on the k-points of the final runs in r²SCAN+U, an order with opposed spins at +1.0 meV per Mn has a gap about 0.4 eV wider than the given order's."]}, "run_times": {"this_property": ["r²SCAN+U relaxation in a fixed cell, 7 runs (20 atoms, 150 k-points, spin-polarised): from 28 s (2 steps) to 72 s (5 steps) on 16 vCPUs (AMD EPYC), summing to 5.6 min.", "r²SCAN+U single point with band energies, 3 runs (20 atoms, 150 k-points, spin-polarised): from 25 s (bands at 47 k-points) to 33 s (bands at 66 k-points) on 16 vCPUs (AMD EPYC), summing to 85 s.", "Together these used 1.9 vCPU-hours."]}}